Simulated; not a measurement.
{"material": "amorphous SiO₂/largely crystalline HfO₂ with an oxide layer of 75% Ti and 25% Hg", "family": "dipole layers between amorphous silica and largely crystalline hafnia", "design": {"dopant": "Ti", "codopant": "Hg", "share": 25}, "added_cations_1e14_per_cm2": {"Hg": 1.81, "Ti": 5.44}, "method": "Learned potentials made this structure. NEP89 quenched the two films, and PET-MAD relaxed them, and then, with every mass set to 25 u, melted the middle of the stack at 5000 K, held it at 3200 K for 4.5 ps, cooled it to 1400 K in 9 ps and then to 100 K, and relaxed it. r²SCAN at 500 eV (PAW, Γ point, dipole correction) then relaxed it for up to 12 steps, towards 0.12 eV/Å. Atoms tagged 0 stayed where the potentials put them, and those tagged 2 moved as one body. The undoped stacks' and crystalline oxides' values were calculated beforehand in the DFT code, with the same PAW files. A threshold shift is the vacuum step of a blank, which is the same stack with a layer of HfO₂, less this stack's.", "check_against_measurements": "This method missed its check: for six elements, differences between mean shifts were 0.32 V off, where 0.25 was allowed and predicting no change gives 0.44. That supports a large change's direction, and not its size. The other quantities are unchecked. No measured shift was compared for Hg. Measured with Ti alone, in other stacks: about +0.25 V for 1 nm of its oxide (Maeng et al., Applied Physics Letters 96, 082905, 2010).", "limits": "There is no silicon channel, gate metal or fixed charge, and the layer was put at the interface by hand. The potentials have no explicit long-range electrostatics. PET-MAD's energies favour large dipoles more than r²SCAN's do, so it probably exaggerates differences between layers. The slab's free faces can set its gap. The melt's height is fixed by an assumed volume for each oxide, which the added thickness mostly repeats.", "note": "This is one small glass. Its step scatters from glass to glass by 0.6 to 1.2 V, depending on the layer, so only the mean of many is a prediction. A state's shares are as the DFT code divides it among the atoms, and another division would give other shares.", "zero_of_the_shifts": "The blank only adds HfO₂ to HfO₂, which should shift nothing, yet its vacuum step lies 0.26 ± 0.05 V from that of the stack with no layer, for an unknown cause. So the zero of these shifts is unsure by about that much, and those from the blank were mostly more negative than the measured ones.", "threshold_shift_of_all_cells_V": {"mean": -0.39, "standard_error": 0.068, "cells": 112, "mean_from_the_stack_with_no_layer": -0.12}, "r2SCAN": {"vacuum_step_hafnia_less_silica_eV": -1.012, "slab_gap_eV": 2.04, "highest_filled_state_shares": {"O": 0.94, "Si": 0.0, "Hf": 0.05, "Ti": 0.0, "Hg": 0.0}, "lowest_empty_state_shares": {"O": 0.45, "Si": 0.03, "Hf": 0.02, "Ti": 0.06, "Hg": 0.44}, "threshold_shift_V": -0.812, "largest_force_left_eV_per_angstrom": 1.066, "dopants": {"Hg": {"effective_coordination_number": 2.63, "oxygen_bond_angstrom": 2.131, "share_of_its_oxygens_on_Si": 0.6, "share_of_its_oxygens_on_Hf": 0.4}, "Ti": {"effective_coordination_number": 4.32, "oxygen_bond_angstrom": 1.874, "share_of_its_oxygens_on_Si": 0.35, "share_of_its_oxygens_on_Hf": 0.61}}, "Si_O_Si_bridges": 43, "oxygens_on_one_Si": 10, "O_O_bonds": 0}, "structure_from_the_learned_potentials": {"cell_angstrom": [10.5, 10.5, 29.0], "elements": "O Si O O O O O O Si Si O O O Si O O O Si O O Si O O O Si Si O Si Si Si Si O O O O O O Si Si O Si O Si O O O O O Si Si O O O Si O O O Si O O Si O Si O O Si Si O O O O O Hf O O O Hf O O O O O O O O O Hf O Hf O O O O O O O Hf O O O O O Hf O Hf O O O Hf O Hf Hf Hf O O O Hf O Hf Hf O O O Hf Hf O Hf O Hf O O Hf O O O Hf O Hf Hf Hf O Hf O O Ti Ti Ti Ti Hg O Ti O O O O O O Hg O O O O O O Ti O", "tags": "1100001100011111010100011011000110001000100101011100010010010101011010002121112222112222121221221112211112122222121211112112212221221111121221111111111111111111111111", "positions_angstrom": [[4.847, 4.115, 12.541], [0.788, 1.117, 9.412], [7.84, 9.416, 5.747], [8.157, 5.403, 7.536], [1.144, 0.239, 5.994], [3.814, 4.537, 5.734], [6.828, 9.444, 10.81], [6.723, 1.084, 9.74], [5.002, 1.686, 6.269], [2.759, 5.348, 6.697], [5.724, 2.92, 5.524], [3.193, 1.85, 11.355], [4.448, 10.268, 10.049], [3.991, 0.449, 11.503], [6.612, 8.998, 13.293], [0.756, 5.001, 11.632], [7.448, 3.324, 9.045], [6.121, 8.598, 14.789], [1.737, 1.59, 8.116], [2.33, 8.691, 14.654], [8.158, 5.497, 5.909], [0.932, 2.723, 5.796], [3.029, 6.828, 6.115], [9.381, 4.657, 9.99], [0.95, 8.854, 10.983], [9.995, 9.21, 8.799], [9.991, 8.588, 10.276], [10.311, 3.8, 11.042], [6.322, 9.556, 6.313], [4.019, 7.942, 6.731], [8.679, 4.283, 8.587], [5.31, 5.629, 10.095], [4.969, 7.464, 14.75], [1.177, 5.092, 6.596], [6.14, 9.698, 7.931], [0.122, 8.522, 5.751], [9.583, 3.181, 12.347], [4.744, 5.787, 8.593], [5.435, 4.437, 5.978], [9.903, 0.354, 8.849], [2.057, 5.992, 11.488], [5.652, 0.36, 5.653], [0.051, 3.935, 6.374], [1.753, 7.43, 10.716], [9.838, 3.474, 7.768], [5.024, 3.141, 10.065], [8.956, 8.503, 7.787], [1.407, 10.358, 10.347], [1.879, 9.757, 13.537], [6.132, 2.442, 9.149], [4.578, 7.365, 8.168], [5.369, 8.294, 5.899], [9.338, 4.465, 5.42], [6.766, 10.252, 12.29], [8.583, 6.984, 5.509], [2.973, 9.179, 6.64], [0.47, 2.477, 10.275], [1.333, 9.26, 6.598], [5.412, 1.902, 7.815], [3.05, 4.904, 10.817], [9.041, 8.372, 6.165], [5.409, 0.681, 12.3], [1.845, 1.586, 6.496], [7.91, 0.794, 12.828], [5.596, 4.886, 7.54], [4.576, 4.4, 10.985], [6.022, 10.14, 9.549], [3.397, 1.702, 6.086], [1.302, 0.596, 14.221], [3.217, 5.222, 8.28], [0.969, 8.95, 8.154], [6.674, 5.241, 5.279], [6.525, 7.718, 23.294], [3.788, 9.642, 20.054], [10.481, 5.98, 23.668], [3.69, 5.829, 20.067], [10.18, 2.661, 17.101], [3.068, 4.133, 17.946], [2.423, 9.476, 23.715], [5.228, 9.467, 23.664], [2.741, 4.22, 21.891], [0.022, 4.231, 21.704], [5.921, 3.858, 18.02], [8.177, 7.914, 18.418], [2.423, 5.97, 23.709], [7.997, 0.721, 21.903], [6.523, 0.719, 23.291], [7.669, 9.472, 23.721], [7.139, 4.2, 16.234], [0.028, 0.722, 21.708], [6.642, 9.723, 20.097], [10.473, 2.483, 23.658], [2.747, 0.721, 21.9], [8.395, 3.55, 17.774], [5.278, 7.712, 21.706], [8.0, 7.725, 21.91], [6.753, 7.733, 19.834], [2.758, 6.462, 12.854], [1.267, 3.599, 16.072], [5.271, 4.217, 21.698], [2.417, 2.475, 23.71], [3.794, 2.485, 20.099], [7.948, 0.658, 19.482], [9.579, 0.903, 18.164], [1.998, 3.965, 19.772], [0.03, 7.737, 21.715], [0.477, 4.141, 18.385], [7.994, 4.227, 21.898], [3.861, 5.97, 22.181], [7.664, 2.472, 23.709], [9.112, 5.975, 22.194], [1.274, 4.224, 23.288], [10.119, 7.568, 19.312], [5.276, 0.714, 21.703], [4.064, 1.28, 17.605], [5.226, 5.963, 23.66], [2.995, 7.763, 19.377], [5.23, 4.695, 15.363], [0.599, 0.47, 19.433], [1.382, 5.669, 17.224], [5.222, 2.47, 23.657], [9.031, 6.118, 20.149], [6.413, 5.668, 19.773], [1.279, 7.725, 23.298], [1.274, 0.724, 23.292], [7.169, 3.593, 13.879], [3.863, 9.471, 22.186], [7.669, 5.968, 23.719], [9.107, 2.476, 22.184], [5.083, 7.675, 18.806], [10.479, 9.483, 23.679], [3.858, 2.471, 22.18], [8.892, 2.433, 20.149], [5.488, 9.927, 15.486], [9.406, 9.65, 20.082], [7.385, 3.858, 19.537], [6.492, 2.095, 19.919], [6.519, 4.22, 23.286], [4.865, 0.875, 19.523], [9.116, 9.476, 22.198], [2.748, 7.723, 21.903], [4.897, 5.597, 18.299], [1.306, 9.046, 19.162], [8.628, 5.463, 15.726], [8.492, 2.403, 13.626], [5.201, 3.392, 14.25], [8.228, 6.96, 16.683], [2.695, 2.627, 16.714], [2.122, 2.195, 13.132], [3.121, 6.787, 17.624], [5.521, 0.903, 16.505], [0.746, 9.056, 12.567], [1.322, 6.362, 19.396], [6.539, 0.545, 17.941], [6.279, 2.284, 15.647], [10.254, 6.926, 17.339], [3.15, 9.944, 12.488], [8.897, 6.735, 12.946], [3.69, 2.445, 15.083], [2.13, 5.987, 15.415], [7.503, 8.155, 15.542], [6.646, 6.073, 17.116], [1.288, 2.207, 20.059], [1.424, 1.511, 17.518], [3.163, 7.084, 14.505], [9.22, 2.438, 15.309]]}, "structure_after_r2SCAN": {"cell_angstrom": [10.5, 10.5, 29.0], "elements": "O Si O O O O O O Si Si O O O Si O O O Si O O Si O O O Si Si O Si Si Si Si O O O O O O Si Si O Si O Si O O O O O Si Si O O O Si O O O Si O O Si O Si O O Si Si O O O O O Hf O O O Hf O O O O O O O O O Hf O Hf O O O O O O O Hf O O O O O Hf O Hf O O O Hf O Hf Hf Hf O O O Hf O Hf Hf O O O Hf Hf O Hf O Hf O O Hf O O O Hf O Hf Hf Hf O Hf O O Ti Ti Ti Ti Hg O Ti O O O O O O Hg O O O O O O Ti O", "tags": "1100001100011111010100011011000110001000100101011100010010010101011010002121112222112222121221221112211112122222121211112112212221221111121221111111111111111111111111", "positions_angstrom": [[4.909, 4.079, 12.508], [0.825, 1.07, 9.4], [7.84, 9.416, 5.747], [8.157, 5.403, 7.536], [1.144, 0.239, 5.994], [3.814, 4.537, 5.734], [6.992, 9.263, 10.504], [6.672, 1.073, 9.797], [5.002, 1.686, 6.269], [2.759, 5.348, 6.697], [5.724, 2.92, 5.524], [3.479, 1.623, 11.765], [4.498, 10.158, 10.12], [4.162, 0.156, 11.682], [7.074, 8.413, 12.88], [0.709, 5.097, 11.652], [7.448, 3.324, 9.045], [6.561, 7.935, 14.345], [1.737, 1.59, 8.116], [2.545, 8.274, 14.702], [8.158, 5.497, 5.909], [0.932, 2.723, 5.796], [3.029, 6.828, 6.115], [9.448, 4.66, 9.958], [0.997, 8.814, 10.983], [9.995, 9.21, 8.799], [10.022, 8.601, 10.291], [10.387, 3.739, 10.921], [6.322, 9.556, 6.313], [4.019, 7.942, 6.731], [8.679, 4.283, 8.587], [5.221, 5.626, 10.123], [5.319, 6.899, 14.383], [1.177, 5.092, 6.596], [6.14, 9.698, 7.931], [0.122, 8.522, 5.751], [9.658, 3.08, 12.196], [4.744, 5.787, 8.593], [5.435, 4.437, 5.978], [9.903, 0.354, 8.849], [2.16, 6.031, 11.407], [5.652, 0.36, 5.653], [0.051, 3.935, 6.374], [1.762, 7.375, 10.561], [9.838, 3.474, 7.768], [4.982, 3.112, 10.041], [8.956, 8.503, 7.787], [1.419, 10.354, 10.4], [2.066, 9.412, 13.62], [6.125, 2.428, 9.153], [4.578, 7.365, 8.168], [5.369, 8.294, 5.899], [9.338, 4.465, 5.42], [7.034, 9.795, 12.063], [8.583, 6.984, 5.509], [2.973, 9.179, 6.64], [0.642, 2.493, 10.22], [1.333, 9.26, 6.598], [5.412, 1.902, 7.815], [2.958, 4.725, 10.83], [9.041, 8.372, 6.165], [5.665, 0.15, 12.376], [1.845, 1.586, 6.496], [8.223, 0.354, 12.487], [5.596, 4.886, 7.54], [4.546, 4.353, 10.967], [6.023, 10.113, 9.502], [3.397, 1.702, 6.086], [1.573, 0.22, 14.35], [3.217, 5.222, 8.28], [0.969, 8.95, 8.154], [6.674, 5.241, 5.279], [7.092, 6.974, 22.651], [4.377, 8.864, 19.418], [11.048, 5.236, 23.024], [4.249, 5.145, 19.368], [10.748, 1.894, 16.533], [3.601, 3.407, 17.371], [2.99, 8.732, 23.072], [5.795, 8.724, 23.021], [3.308, 3.477, 21.248], [0.589, 3.488, 21.061], [6.529, 3.112, 17.458], [8.702, 7.244, 17.919], [2.99, 5.226, 23.066], [8.564, -0.022, 21.26], [7.09, -0.025, 22.648], [8.236, 8.728, 23.077], [7.786, 3.489, 15.784], [0.595, -0.021, 21.064], [7.118, 9.07, 19.309], [11.04, 1.739, 23.015], [3.314, -0.023, 21.256], [9.006, 2.861, 17.252], [5.845, 6.969, 21.063], [8.567, 6.982, 21.267], [7.132, 7.04, 19.239], [3.008, 6.581, 12.636], [1.831, 2.796, 15.401], [5.838, 3.474, 21.055], [2.984, 1.731, 23.066], [4.363, 1.73, 19.468], [8.516, -0.026, 18.806], [10.162, 0.173, 17.525], [2.481, 3.243, 19.228], [0.597, 6.993, 21.072], [1.03, 3.395, 17.711], [8.561, 3.483, 21.254], [4.428, 5.226, 21.538], [8.231, 1.728, 23.066], [9.679, 5.232, 21.551], [1.84, 3.48, 22.644], [10.683, 6.884, 18.819], [5.844, -0.03, 21.06], [4.595, 0.49, 17.066], [5.793, 5.22, 23.016], [3.552, 7.061, 18.671], [5.575, 4.101, 15.337], [1.159, -0.234, 18.897], [1.82, 4.98, 16.616], [5.789, 1.727, 23.013], [9.654, 5.32, 19.503], [6.969, 4.988, 19.125], [1.846, 6.982, 22.654], [1.841, -0.019, 22.649], [7.467, 3.532, 13.572], [4.43, 8.727, 21.543], [8.236, 5.225, 23.075], [9.674, 1.732, 21.541], [5.59, 6.926, 18.037], [11.046, 8.74, 23.035], [4.425, 1.728, 21.537], [9.497, 1.69, 19.512], [6.012, 9.295, 15.059], [9.946, 8.952, 19.445], [7.955, 3.159, 19.039], [7.073, 1.379, 19.343], [7.086, 3.476, 22.643], [5.47, 0.121, 18.929], [9.683, 8.732, 21.555], [3.315, 6.98, 21.259], [5.426, 4.82, 17.608], [1.871, 8.355, 18.618], [9.444, 4.788, 15.321], [8.561, 1.956, 13.35], [5.589, 3.082, 13.945], [8.804, 6.408, 16.269], [3.346, 1.815, 16.353], [2.352, 2.194, 13.413], [3.589, 6.109, 16.784], [6.029, 0.39, 15.83], [0.897, 8.781, 12.602], [1.889, 5.673, 18.721], [7.153, 0.092, 17.192], [6.972, 1.685, 14.8], [10.788, 6.353, 16.787], [3.294, 9.573, 12.52], [10.233, 5.296, 13.507], [4.48, 1.674, 14.825], [2.183, 5.318, 14.664], [7.986, 7.442, 15.013], [7.347, 5.355, 16.576], [1.834, 1.517, 19.556], [2.01, 0.824, 17.132], [3.413, 6.712, 14.429], [9.517, 2.07, 14.841]]}, "run_times": ["melt and quench of 2 cells with the learned potential PET-MAD, 64 runs (166 atoms): 3,304 to 5,383 s each on 4 vCPUs (AMD EPYC, Intel Xeon).", "r²SCAN relaxation, 123 runs (166 atoms): 114 to 1,283 s each on 16 vCPUs (AMD EPYC, Intel Xeon).", "HSE06 single point, 4 runs (166 atoms): 434 to 530 s each on 16 vCPUs (AMD EPYC)."]}